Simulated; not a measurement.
{"series": "A free film of HfO2, 6 layers of cations thick, with 4 in each, at its crystal's own lattice, doped with 1 × (2 Y for Hf and 1 O vacancy) in the cell", "what_changes": "the phase and its face", "about": "These values are gathered from the members' own records, and the series may have further members that aren't given here. A pair of members is compared in the methods that have both. The methods disagree on it if two put it in opposite orders, each by more than any stated margin, and it's otherwise too close to tell if one is within that margin. Signs are counted likewise. A percentage is null where the mean size is within the margin. Agreement between methods doesn't show that they're right.", "quantities": [{"quantity": "the segregation energy from the middle to the top layer, in eV for each atom of the first-named dopant", "methods_and_checks": ["Single points, in VASP unless another code is named, on r²SCAN+rVV10 structures that the learned potential PET-MAD searched, at 0 K with static nuclei. One-shot HSE06 is HSE06's energy and levels on r²SCAN+rVV10's orbitals, without self-consistency. Each member is in the lowest form that was found to keep its phase and its dopants' depth, and their sites in those needn't be alike. r²SCAN+rVV10's segregation energies, against 4 estimated from annealed surfaces (Y in ZrO2 and Al2O3, Ca in MgO and Mg in Al2O3): 143% off on average (our mark is 50%), and 3 are too large in size; 4 of 4 have the right sign. This missed our marks. Their trends across dopants, and the solution energies, are unchecked. A search with twice the effort, from another seed, found a lower form, by over 0.05 eV a cell, in 3 of 35 of the dopants' depths that keep their phase. The largest gain was 1.05 eV a cell, or 70% of their mean solution energy."], "members": [{"member": "antipolar orthorhombic (Pbca), (001)", "note": "Its record lists doubts. With the dopants in the second layer, the O vacancy has ended at or partly at the top face, so the values there include its own segregation. With the dopants in the middle, the bonds of a face's layer change by 0.34 Å, though the film passes our mark, so the values that count from it include that rearrangement. Both faces are grooved, as each outer plane has only half of its cations, in ridges. The layers here are equal groups of cations in order of height, so the top one is the ridge and half of the plane under it, and the second has the rest of that plane and half of the next. The middle has that one's other half, so a dopant there can lie as near a face as one in the second layer. Depths count from halfway up the ridge.", "r²SCAN+rVV10": -0.706, "r²SCAN": -0.641, "PBEsol": -0.571, "LDA": -0.571, "one-shot HSE06": -0.557}, {"member": "monoclinic (P2₁/c), (-111)", "note": "Its record lists doubts. With the dopants in the second layer, the O vacancy has ended at or partly at the top face, so the values there include its own segregation.", "r²SCAN+rVV10": -1.236, "r²SCAN": -1.195, "PBEsol": -1.124, "LDA": -1.164, "one-shot HSE06": -1.155}, {"member": "monoclinic (P2₁/c), (001)", "note": "Its record lists doubts. With the dopants in the second layer, the O vacancy has ended at or partly at the top face, so the values there include its own segregation.", "r²SCAN+rVV10": -1.151, "r²SCAN": -1.042, "PBEsol": -1.06, "LDA": -1.253, "one-shot HSE06": -0.945}, {"member": "monoclinic (P2₁/c), (111)", "r²SCAN+rVV10": -1.099, "r²SCAN": -1.045, "PBEsol": -0.939, "LDA": -0.969, "one-shot HSE06": -0.98}, {"member": "polar orthorhombic (Pca2₁), (001), with 2 × (OH⁻ added on the polarisation's positive face and H⁺ added on its negative one)", "note": "Its record lists doubts. With the dopants in the middle, the bonds of a face's layer change by 0.49 Å, though the film passes our mark, so the values that count from it include that rearrangement. Its top is the polarisation's negative face.", "r²SCAN+rVV10": -0.425, "r²SCAN": -0.323, "PBEsol": -0.304, "LDA": -0.457, "one-shot HSE06": -0.268}, {"member": "polar orthorhombic (Pca2₁), (010)", "note": "The film leaves its phase with the dopants in the middle, so no value here counts from that. The undoped film may have such a lower form too, whether or not its own record has found one, so this doesn't show that the dopants cause it."}, {"member": "polar orthorhombic (Pca2₁), (100)", "note": "Its record lists doubts. With the dopants in the middle, the bonds of a face's layer change by 0.33 Å, though the film passes our mark, so the values that count from it include that rearrangement.", "r²SCAN+rVV10": -0.665, "r²SCAN": -0.588, "PBEsol": -0.545, "LDA": -0.632, "one-shot HSE06": -0.52}, {"member": "polar orthorhombic (Pca2₁), (111), with 1 × (OH⁻ added on the polarisation's positive face and H⁺ added on its negative one)", "note": "Its record lists doubts. Its top is the polarisation's negative face.", "r²SCAN+rVV10": -0.899, "r²SCAN": -0.834, "PBEsol": -0.77, "LDA": -0.798, "one-shot HSE06": -0.785}, {"member": "tetragonal (P4₂/nmc), (101)", "note": "Its record lists doubts. With the dopants in the middle, the bonds of a face's layer change by 0.36 Å, though the film passes our mark, so the values that count from it include that rearrangement.", "r²SCAN+rVV10": -0.721, "r²SCAN": -0.683, "PBEsol": -0.595, "LDA": -0.632, "one-shot HSE06": -0.666}], "agreement": {"margin": 0.03, "all methods": {"on_each_member's_sign": {"agree": 8, "disagree": 0}, "on_each_pair's_order": {"agree": 23, "disagree": 3, "too_close_to_tell": 2}}, "r²SCAN against r²SCAN+rVV10": {"on_each_member's_sign": {"agree": 8, "disagree": 0}, "on_each_pair's_order": {"agree": 26, "disagree": 0, "too_close_to_tell": 2}, "mean_difference": 0.0689, "mean_absolute_difference_as_percent_of_the_mean_size": 8.0, "mean_absolute_difference_in_changes_between_members_as_percent_of_their_mean_size": 9.2}, "PBEsol against r²SCAN+rVV10": {"on_each_member's_sign": {"agree": 8, "disagree": 0}, "on_each_pair's_order": {"agree": 26, "disagree": 0, "too_close_to_tell": 2}, "mean_difference": 0.124, "mean_absolute_difference_as_percent_of_the_mean_size": 14.4, "mean_absolute_difference_in_changes_between_members_as_percent_of_their_mean_size": 6.7}, "LDA against r²SCAN+rVV10": {"on_each_member's_sign": {"agree": 8, "disagree": 0}, "on_each_pair's_order": {"agree": 24, "disagree": 2, "too_close_to_tell": 2}, "mean_difference": 0.0533, "mean_absolute_difference_as_percent_of_the_mean_size": 10.1, "mean_absolute_difference_in_changes_between_members_as_percent_of_their_mean_size": 28.4}, "one-shot HSE06 against r²SCAN+rVV10": {"on_each_member's_sign": {"agree": 8, "disagree": 0}, "on_each_pair's_order": {"agree": 26, "disagree": 1, "too_close_to_tell": 1}, "mean_difference": 0.128, "mean_absolute_difference_as_percent_of_the_mean_size": 14.9, "mean_absolute_difference_in_changes_between_members_as_percent_of_their_mean_size": 16.6}}}, {"quantity": "the segregation energy from the middle to the second layer, in eV for each atom of the first-named dopant", "methods_and_checks": ["Single points, in VASP unless another code is named, on r²SCAN+rVV10 structures that the learned potential PET-MAD searched, at 0 K with static nuclei. One-shot HSE06 is HSE06's energy and levels on r²SCAN+rVV10's orbitals, without self-consistency. Each member is in the lowest form that was found to keep its phase and its dopants' depth, and their sites in those needn't be alike. r²SCAN+rVV10's segregation energies, against 4 estimated from annealed surfaces (Y in ZrO2 and Al2O3, Ca in MgO and Mg in Al2O3): 143% off on average (our mark is 50%), and 3 are too large in size; 4 of 4 have the right sign. This missed our marks. Their trends across dopants, and the solution energies, are unchecked. A search with twice the effort, from another seed, found a lower form, by over 0.05 eV a cell, in 3 of 35 of the dopants' depths that keep their phase. The largest gain was 1.05 eV a cell, or 70% of their mean solution energy."], "members": [{"member": "antipolar orthorhombic (Pbca), (001)", "note": "Its record lists doubts. With the dopants in the second layer, the O vacancy has ended at or partly at the top face, so the values there include its own segregation. With the dopants in the middle, the bonds of a face's layer change by 0.34 Å, though the film passes our mark, so the values that count from it include that rearrangement. Both faces are grooved, as each outer plane has only half of its cations, in ridges. The layers here are equal groups of cations in order of height, so the top one is the ridge and half of the plane under it, and the second has the rest of that plane and half of the next. The middle has that one's other half, so a dopant there can lie as near a face as one in the second layer. Depths count from halfway up the ridge.", "r²SCAN+rVV10": -0.357, "r²SCAN": -0.36, "PBEsol": -0.328, "LDA": -0.288, "one-shot HSE06": -0.38}, {"member": "monoclinic (P2₁/c), (-111)", "note": "Its record lists doubts. With the dopants in the second layer, the O vacancy has ended at or partly at the top face, so the values there include its own segregation.", "r²SCAN+rVV10": -0.535, "r²SCAN": -0.509, "PBEsol": -0.505, "LDA": -0.572, "one-shot HSE06": -0.512}, {"member": "monoclinic (P2₁/c), (001)", "note": "Its record lists doubts. With the dopants in the second layer, the O vacancy has ended at or partly at the top face, so the values there include its own segregation.", "r²SCAN+rVV10": -0.978, "r²SCAN": -0.973, "PBEsol": -0.958, "LDA": -0.965, "one-shot HSE06": -0.991}, {"member": "monoclinic (P2₁/c), (111)", "r²SCAN+rVV10": -0.587, "r²SCAN": -0.586, "PBEsol": -0.553, "LDA": -0.566, "one-shot HSE06": -0.602}, {"member": "polar orthorhombic (Pca2₁), (010)", "note": "The film leaves its phase with the dopants in the middle, so no value here counts from that. The undoped film may have such a lower form too, whether or not its own record has found one, so this doesn't show that the dopants cause it."}, {"member": "polar orthorhombic (Pca2₁), (100)", "note": "Its record lists doubts. With the dopants in the middle, the bonds of a face's layer change by 0.33 Å, though the film passes our mark, so the values that count from it include that rearrangement.", "r²SCAN+rVV10": -0.649, "r²SCAN": -0.655, "PBEsol": -0.654, "LDA": -0.643, "one-shot HSE06": -0.684}, {"member": "tetragonal (P4₂/nmc), (101)", "note": "Its record lists doubts. With the dopants in the middle, the bonds of a face's layer change by 0.36 Å, though the film passes our mark, so the values that count from it include that rearrangement.", "r²SCAN+rVV10": -0.492, "r²SCAN": -0.49, "PBEsol": -0.469, "LDA": -0.484, "one-shot HSE06": -0.501}], "agreement": {"margin": 0.03, "all methods": {"on_each_member's_sign": {"agree": 6, "disagree": 0}, "on_each_pair's_order": {"agree": 13, "disagree": 0, "too_close_to_tell": 2}}, "r²SCAN against r²SCAN+rVV10": {"on_each_member's_sign": {"agree": 6, "disagree": 0}, "on_each_pair's_order": {"agree": 14, "disagree": 0, "too_close_to_tell": 1}, "mean_difference": 0.00417, "mean_absolute_difference_as_percent_of_the_mean_size": 1.2, "mean_absolute_difference_in_changes_between_members_as_percent_of_their_mean_size": 5.1}, "PBEsol against r²SCAN+rVV10": {"on_each_member's_sign": {"agree": 6, "disagree": 0}, "on_each_pair's_order": {"agree": 15, "disagree": 0}, "mean_difference": 0.0218, "mean_absolute_difference_as_percent_of_the_mean_size": 3.9, "mean_absolute_difference_in_changes_between_members_as_percent_of_their_mean_size": 6.4}, "LDA against r²SCAN+rVV10": {"on_each_member's_sign": {"agree": 6, "disagree": 0}, "on_each_pair's_order": {"agree": 14, "disagree": 0, "too_close_to_tell": 1}, "mean_difference": 0.0133, "mean_absolute_difference_as_percent_of_the_mean_size": 4.3, "mean_absolute_difference_in_changes_between_members_as_percent_of_their_mean_size": 16.0}, "one-shot HSE06 against r²SCAN+rVV10": {"on_each_member's_sign": {"agree": 6, "disagree": 0}, "on_each_pair's_order": {"agree": 14, "disagree": 0, "too_close_to_tell": 1}, "mean_difference": -0.012, "mean_absolute_difference_as_percent_of_the_mean_size": 3.3, "mean_absolute_difference_in_changes_between_members_as_percent_of_their_mean_size": 9.2}}}, {"quantity": "the segregation energy from the second to the top layer, in eV for each atom of the first-named dopant", "methods_and_checks": ["Single points, in VASP unless another code is named, on r²SCAN+rVV10 structures that the learned potential PET-MAD searched, at 0 K with static nuclei. One-shot HSE06 is HSE06's energy and levels on r²SCAN+rVV10's orbitals, without self-consistency. Each member is in the lowest form that was found to keep its phase and its dopants' depth, and their sites in those needn't be alike. r²SCAN+rVV10's segregation energies, against 4 estimated from annealed surfaces (Y in ZrO2 and Al2O3, Ca in MgO and Mg in Al2O3): 143% off on average (our mark is 50%), and 3 are too large in size; 4 of 4 have the right sign. This missed our marks. Their trends across dopants, and the solution energies, are unchecked. A search with twice the effort, from another seed, found a lower form, by over 0.05 eV a cell, in 3 of 35 of the dopants' depths that keep their phase. The largest gain was 1.05 eV a cell, or 70% of their mean solution energy."], "members": [{"member": "antipolar orthorhombic (Pbca), (001)", "note": "Its record lists doubts. With the dopants in the second layer, the O vacancy has ended at or partly at the top face, so the values there include its own segregation. With the dopants in the middle, the bonds of a face's layer change by 0.34 Å, though the film passes our mark, so the values that count from it include that rearrangement. Both faces are grooved, as each outer plane has only half of its cations, in ridges. The layers here are equal groups of cations in order of height, so the top one is the ridge and half of the plane under it, and the second has the rest of that plane and half of the next. The middle has that one's other half, so a dopant there can lie as near a face as one in the second layer. Depths count from halfway up the ridge.", "r²SCAN+rVV10": -0.349, "r²SCAN": -0.281, "PBEsol": -0.244, "LDA": -0.284, "one-shot HSE06": -0.176}, {"member": "monoclinic (P2₁/c), (-111)", "note": "Its record lists doubts. With the dopants in the second layer, the O vacancy has ended at or partly at the top face, so the values there include its own segregation.", "r²SCAN+rVV10": -0.7, "r²SCAN": -0.686, "PBEsol": -0.619, "LDA": -0.593, "one-shot HSE06": -0.643}, {"member": "monoclinic (P2₁/c), (001)", "note": "Its record lists doubts. With the dopants in the second layer, the O vacancy has ended at or partly at the top face, so the values there include its own segregation.", "r²SCAN+rVV10": -0.173, "r²SCAN": -0.069, "PBEsol": -0.103, "LDA": -0.289, "one-shot HSE06": 0.046}, {"member": "monoclinic (P2₁/c), (111)", "r²SCAN+rVV10": -0.513, "r²SCAN": -0.459, "PBEsol": -0.386, "LDA": -0.403, "one-shot HSE06": -0.378}, {"member": "polar orthorhombic (Pca2₁), (010)", "note": "The film leaves its phase with the dopants in the middle, so no value here counts from that. The undoped film may have such a lower form too, whether or not its own record has found one, so this doesn't show that the dopants cause it.", "r²SCAN+rVV10": -0.035, "r²SCAN": 0.102, "PBEsol": 0.062, "LDA": -0.138, "one-shot HSE06": 0.23}, {"member": "polar orthorhombic (Pca2₁), (100)", "note": "Its record lists doubts. With the dopants in the middle, the bonds of a face's layer change by 0.33 Å, though the film passes our mark, so the values that count from it include that rearrangement.", "r²SCAN+rVV10": -0.017, "r²SCAN": 0.067, "PBEsol": 0.109, "LDA": 0.011, "one-shot HSE06": 0.164}, {"member": "tetragonal (P4₂/nmc), (101)", "note": "Its record lists doubts. With the dopants in the middle, the bonds of a face's layer change by 0.36 Å, though the film passes our mark, so the values that count from it include that rearrangement.", "r²SCAN+rVV10": -0.229, "r²SCAN": -0.193, "PBEsol": -0.126, "LDA": -0.148, "one-shot HSE06": -0.165}], "agreement": {"margin": 0.03, "all methods": {"on_each_member's_sign": {"agree": 4, "disagree": 2, "too_close_to_tell": 1}, "on_each_pair's_order": {"agree": 16, "disagree": 2, "too_close_to_tell": 3}}, "r²SCAN against r²SCAN+rVV10": {"on_each_member's_sign": {"agree": 5, "disagree": 1, "too_close_to_tell": 1}, "on_each_pair's_order": {"agree": 20, "disagree": 0, "too_close_to_tell": 1}, "mean_difference": 0.071, "mean_absolute_difference_as_percent_of_the_mean_size": 24.7, "mean_absolute_difference_in_changes_between_members_as_percent_of_their_mean_size": 16.8}, "PBEsol against r²SCAN+rVV10": {"on_each_member's_sign": {"agree": 5, "disagree": 1, "too_close_to_tell": 1}, "on_each_pair's_order": {"agree": 19, "disagree": 0, "too_close_to_tell": 2}, "mean_difference": 0.101, "mean_absolute_difference_as_percent_of_the_mean_size": 35.2, "mean_absolute_difference_in_changes_between_members_as_percent_of_their_mean_size": 8.5}, "LDA against r²SCAN+rVV10": {"on_each_member's_sign": {"agree": 6, "disagree": 0, "too_close_to_tell": 1}, "on_each_pair's_order": {"agree": 17, "disagree": 1, "too_close_to_tell": 3}, "mean_difference": 0.0246, "mean_absolute_difference_as_percent_of_the_mean_size": 30.3, "mean_absolute_difference_in_changes_between_members_as_percent_of_their_mean_size": 36.2}, "one-shot HSE06 against r²SCAN+rVV10": {"on_each_member's_sign": {"agree": 4, "disagree": 2, "too_close_to_tell": 1}, "on_each_pair's_order": {"agree": 19, "disagree": 0, "too_close_to_tell": 2}, "mean_difference": 0.156, "mean_absolute_difference_as_percent_of_the_mean_size": 54.3, "mean_absolute_difference_in_changes_between_members_as_percent_of_their_mean_size": 30.8}}}, {"quantity": "the solution energy in the middle, against the dopants' and the host's own compounds, in eV for each atom of the first-named dopant", "methods_and_checks": ["Single points, in VASP unless another code is named, on r²SCAN+rVV10 structures that the learned potential PET-MAD searched, at 0 K with static nuclei. One-shot HSE06 is HSE06's energy and levels on r²SCAN+rVV10's orbitals, without self-consistency. Each member is in the lowest form that was found to keep its phase and its dopants' depth, and their sites in those needn't be alike. r²SCAN+rVV10's segregation energies, against 4 estimated from annealed surfaces (Y in ZrO2 and Al2O3, Ca in MgO and Mg in Al2O3): 143% off on average (our mark is 50%), and 3 are too large in size; 4 of 4 have the right sign. This missed our marks. Their trends across dopants, and the solution energies, are unchecked. A search with twice the effort, from another seed, found a lower form, by over 0.05 eV a cell, in 3 of 35 of the dopants' depths that keep their phase. The largest gain was 1.05 eV a cell, or 70% of their mean solution energy."], "members": [{"member": "antipolar orthorhombic (Pbca), (001)", "note": "Its record lists doubts. With the dopants in the second layer, the O vacancy has ended at or partly at the top face, so the values there include its own segregation. With the dopants in the middle, the bonds of a face's layer change by 0.34 Å, though the film passes our mark, so the values that count from it include that rearrangement. Both faces are grooved, as each outer plane has only half of its cations, in ridges. The layers here are equal groups of cations in order of height, so the top one is the ridge and half of the plane under it, and the second has the rest of that plane and half of the next. The middle has that one's other half, so a dopant there can lie as near a face as one in the second layer. Depths count from halfway up the ridge.", "r²SCAN+rVV10": 0.399, "r²SCAN": 0.384, "PBEsol": 0.313, "LDA": 0.23, "one-shot HSE06": 0.319}, {"member": "monoclinic (P2₁/c), (-111)", "note": "Its record lists doubts. With the dopants in the second layer, the O vacancy has ended at or partly at the top face, so the values there include its own segregation.", "r²SCAN+rVV10": 0.818, "r²SCAN": 0.823, "PBEsol": 0.768, "LDA": 0.73, "one-shot HSE06": 0.789}, {"member": "monoclinic (P2₁/c), (001)", "note": "Its record lists doubts. With the dopants in the second layer, the O vacancy has ended at or partly at the top face, so the values there include its own segregation.", "r²SCAN+rVV10": 0.852, "r²SCAN": 0.85, "PBEsol": 0.785, "LDA": 0.768, "one-shot HSE06": 0.818}, {"member": "monoclinic (P2₁/c), (111)", "r²SCAN+rVV10": 0.773, "r²SCAN": 0.747, "PBEsol": 0.7, "LDA": 0.712, "one-shot HSE06": 0.704}, {"member": "polar orthorhombic (Pca2₁), (001), with 2 × (OH⁻ added on the polarisation's positive face and H⁺ added on its negative one)", "note": "Its record lists doubts. With the dopants in the middle, the bonds of a face's layer change by 0.49 Å, though the film passes our mark, so the values that count from it include that rearrangement. Its top is the polarisation's negative face.", "r²SCAN+rVV10": -0.085, "r²SCAN": -0.116, "PBEsol": -0.156, "LDA": -0.17, "one-shot HSE06": -0.157}, {"member": "polar orthorhombic (Pca2₁), (010)", "note": "The film leaves its phase with the dopants in the middle, so no value here counts from that. The undoped film may have such a lower form too, whether or not its own record has found one, so this doesn't show that the dopants cause it."}, {"member": "polar orthorhombic (Pca2₁), (100)", "note": "Its record lists doubts. With the dopants in the middle, the bonds of a face's layer change by 0.33 Å, though the film passes our mark, so the values that count from it include that rearrangement.", "r²SCAN+rVV10": 0.747, "r²SCAN": 0.744, "PBEsol": 0.634, "LDA": 0.562, "one-shot HSE06": 0.703}, {"member": "polar orthorhombic (Pca2₁), (111), with 1 × (OH⁻ added on the polarisation's positive face and H⁺ added on its negative one)", "note": "Its record lists doubts. Its top is the polarisation's negative face.", "r²SCAN+rVV10": 0.386, "r²SCAN": 0.363, "PBEsol": 0.317, "LDA": 0.265, "one-shot HSE06": 0.32}, {"member": "tetragonal (P4₂/nmc), (101)", "note": "Its record lists doubts. With the dopants in the middle, the bonds of a face's layer change by 0.36 Å, though the film passes our mark, so the values that count from it include that rearrangement.", "r²SCAN+rVV10": -0.174, "r²SCAN": -0.202, "PBEsol": -0.202, "LDA": -0.208, "one-shot HSE06": -0.229}], "agreement": {"margin": 0.03, "all methods": {"on_each_member's_sign": {"agree": 8, "disagree": 0}, "on_each_pair's_order": {"agree": 24, "disagree": 0, "too_close_to_tell": 4}}, "r²SCAN against r²SCAN+rVV10": {"on_each_member's_sign": {"agree": 8, "disagree": 0}, "on_each_pair's_order": {"agree": 25, "disagree": 0, "too_close_to_tell": 3}, "mean_difference": -0.0154, "mean_absolute_difference_as_percent_of_the_mean_size": 3.1, "mean_absolute_difference_in_changes_between_members_as_percent_of_their_mean_size": 3.5}, "PBEsol against r²SCAN+rVV10": {"on_each_member's_sign": {"agree": 8, "disagree": 0}, "on_each_pair's_order": {"agree": 25, "disagree": 0, "too_close_to_tell": 3}, "mean_difference": -0.0696, "mean_absolute_difference_as_percent_of_the_mean_size": 13.2, "mean_absolute_difference_in_changes_between_members_as_percent_of_their_mean_size": 6.0}, "LDA against r²SCAN+rVV10": {"on_each_member's_sign": {"agree": 8, "disagree": 0}, "on_each_pair's_order": {"agree": 25, "disagree": 0, "too_close_to_tell": 3}, "mean_difference": -0.103, "mean_absolute_difference_as_percent_of_the_mean_size": 19.5, "mean_absolute_difference_in_changes_between_members_as_percent_of_their_mean_size": 13.0}, "one-shot HSE06 against r²SCAN+rVV10": {"on_each_member's_sign": {"agree": 8, "disagree": 0}, "on_each_pair's_order": {"agree": 25, "disagree": 0, "too_close_to_tell": 3}, "mean_difference": -0.0561, "mean_absolute_difference_as_percent_of_the_mean_size": 10.6, "mean_absolute_difference_in_changes_between_members_as_percent_of_their_mean_size": 4.8}}}, {"quantity": "the solution energy in the top layer, against the dopants' and the host's own compounds, in eV for each atom of the first-named dopant", "methods_and_checks": ["Single points, in VASP unless another code is named, on r²SCAN+rVV10 structures that the learned potential PET-MAD searched, at 0 K with static nuclei. One-shot HSE06 is HSE06's energy and levels on r²SCAN+rVV10's orbitals, without self-consistency. Each member is in the lowest form that was found to keep its phase and its dopants' depth, and their sites in those needn't be alike. r²SCAN+rVV10's segregation energies, against 4 estimated from annealed surfaces (Y in ZrO2 and Al2O3, Ca in MgO and Mg in Al2O3): 143% off on average (our mark is 50%), and 3 are too large in size; 4 of 4 have the right sign. This missed our marks. Their trends across dopants, and the solution energies, are unchecked. A search with twice the effort, from another seed, found a lower form, by over 0.05 eV a cell, in 3 of 35 of the dopants' depths that keep their phase. The largest gain was 1.05 eV a cell, or 70% of their mean solution energy."], "members": [{"member": "antipolar orthorhombic (Pbca), (001)", "note": "Its record lists doubts. With the dopants in the second layer, the O vacancy has ended at or partly at the top face, so the values there include its own segregation. With the dopants in the middle, the bonds of a face's layer change by 0.34 Å, though the film passes our mark, so the values that count from it include that rearrangement. Both faces are grooved, as each outer plane has only half of its cations, in ridges. The layers here are equal groups of cations in order of height, so the top one is the ridge and half of the plane under it, and the second has the rest of that plane and half of the next. The middle has that one's other half, so a dopant there can lie as near a face as one in the second layer. Depths count from halfway up the ridge.", "r²SCAN+rVV10": -0.307, "r²SCAN": -0.257, "PBEsol": -0.258, "LDA": -0.341, "one-shot HSE06": -0.238}, {"member": "monoclinic (P2₁/c), (-111)", "note": "Its record lists doubts. With the dopants in the second layer, the O vacancy has ended at or partly at the top face, so the values there include its own segregation.", "r²SCAN+rVV10": -0.417, "r²SCAN": -0.373, "PBEsol": -0.356, "LDA": -0.434, "one-shot HSE06": -0.366}, {"member": "monoclinic (P2₁/c), (001)", "note": "Its record lists doubts. With the dopants in the second layer, the O vacancy has ended at or partly at the top face, so the values there include its own segregation.", "r²SCAN+rVV10": -0.3, "r²SCAN": -0.192, "PBEsol": -0.276, "LDA": -0.485, "one-shot HSE06": -0.127}, {"member": "monoclinic (P2₁/c), (111)", "r²SCAN+rVV10": -0.326, "r²SCAN": -0.298, "PBEsol": -0.239, "LDA": -0.257, "one-shot HSE06": -0.276}, {"member": "polar orthorhombic (Pca2₁), (001), with 2 × (OH⁻ added on the polarisation's positive face and H⁺ added on its negative one)", "note": "Its record lists doubts. With the dopants in the middle, the bonds of a face's layer change by 0.49 Å, though the film passes our mark, so the values that count from it include that rearrangement. Its top is the polarisation's negative face.", "r²SCAN+rVV10": -0.51, "r²SCAN": -0.439, "PBEsol": -0.46, "LDA": -0.627, "one-shot HSE06": -0.425}, {"member": "polar orthorhombic (Pca2₁), (010)", "note": "The film leaves its phase with the dopants in the middle, so no value here counts from that. The undoped film may have such a lower form too, whether or not its own record has found one, so this doesn't show that the dopants cause it.", "r²SCAN+rVV10": -0.239, "r²SCAN": -0.133, "PBEsol": -0.157, "LDA": -0.329, "one-shot HSE06": -0.037}, {"member": "polar orthorhombic (Pca2₁), (100)", "note": "Its record lists doubts. With the dopants in the middle, the bonds of a face's layer change by 0.33 Å, though the film passes our mark, so the values that count from it include that rearrangement.", "r²SCAN+rVV10": 0.081, "r²SCAN": 0.157, "PBEsol": 0.089, "LDA": -0.07, "one-shot HSE06": 0.184}, {"member": "polar orthorhombic (Pca2₁), (111), with 1 × (OH⁻ added on the polarisation's positive face and H⁺ added on its negative one)", "note": "Its record lists doubts. Its top is the polarisation's negative face.", "r²SCAN+rVV10": -0.514, "r²SCAN": -0.471, "PBEsol": -0.453, "LDA": -0.533, "one-shot HSE06": -0.465}, {"member": "tetragonal (P4₂/nmc), (101)", "note": "Its record lists doubts. With the dopants in the middle, the bonds of a face's layer change by 0.36 Å, though the film passes our mark, so the values that count from it include that rearrangement.", "r²SCAN+rVV10": -0.895, "r²SCAN": -0.885, "PBEsol": -0.797, "LDA": -0.84, "one-shot HSE06": -0.895}], "agreement": {"margin": 0.03, "all methods": {"on_each_member's_sign": {"agree": 8, "disagree": 1}, "on_each_pair's_order": {"agree": 29, "disagree": 6, "too_close_to_tell": 1}}, "r²SCAN against r²SCAN+rVV10": {"on_each_member's_sign": {"agree": 9, "disagree": 0}, "on_each_pair's_order": {"agree": 32, "disagree": 0, "too_close_to_tell": 4}, "mean_difference": 0.0596, "mean_absolute_difference_as_percent_of_the_mean_size": 14.9, "mean_absolute_difference_in_changes_between_members_as_percent_of_their_mean_size": 13.7}, "PBEsol against r²SCAN+rVV10": {"on_each_member's_sign": {"agree": 9, "disagree": 0}, "on_each_pair's_order": {"agree": 32, "disagree": 0, "too_close_to_tell": 4}, "mean_difference": 0.0578, "mean_absolute_difference_as_percent_of_the_mean_size": 14.5, "mean_absolute_difference_in_changes_between_members_as_percent_of_their_mean_size": 11.9}, "LDA against r²SCAN+rVV10": {"on_each_member's_sign": {"agree": 8, "disagree": 1}, "on_each_pair's_order": {"agree": 29, "disagree": 2, "too_close_to_tell": 5}, "mean_difference": -0.0543, "mean_absolute_difference_as_percent_of_the_mean_size": 20.5, "mean_absolute_difference_in_changes_between_members_as_percent_of_their_mean_size": 36.2}, "one-shot HSE06 against r²SCAN+rVV10": {"on_each_member's_sign": {"agree": 9, "disagree": 0}, "on_each_pair's_order": {"agree": 32, "disagree": 0, "too_close_to_tell": 4}, "mean_difference": 0.0869, "mean_absolute_difference_as_percent_of_the_mean_size": 21.8, "mean_absolute_difference_in_changes_between_members_as_percent_of_their_mean_size": 25.1}}}, {"quantity": "the change in the top's vacuum level over the bottom's, with the dopants in the top layer, in eV", "methods_and_checks": [{"for": ["antipolar orthorhombic (Pbca), (001)", "monoclinic (P2₁/c), (-111)", "monoclinic (P2₁/c), (001)", "monoclinic (P2₁/c), (111)", "polar orthorhombic (Pca2₁), (010)", "polar orthorhombic (Pca2₁), (100)", "tetragonal (P4₂/nmc), (101)"], "about": "Single points, in VASP unless another code is named, on r²SCAN+rVV10 structures that the learned potential PET-MAD searched, at 0 K with static nuclei. One-shot HSE06 is HSE06's energy and levels on r²SCAN+rVV10's orbitals, without self-consistency. Each member is in the lowest form that was found to keep its phase and its dopants' depth, and their sites in those needn't be alike. It hasn't been checked against measurements. A search with twice the effort, from another seed, found a lower form, by over 0.05 eV a cell, in 3 of 35 of the dopants' depths that keep their phase. The largest gain was 1.05 eV a cell, or 70% of their mean solution energy. A doped film often has several nearly tied forms, and which is lowest can change the vacuum's step by 1 eV, or as much as its whole size."}, {"for": ["polar orthorhombic (Pca2₁), (001), with 2 × (OH⁻ added on the polarisation's positive face and H⁺ added on its negative one)", "polar orthorhombic (Pca2₁), (111), with 1 × (OH⁻ added on the polarisation's positive face and H⁺ added on its negative one)"], "about": "Single points, in VASP unless another code is named, on r²SCAN+rVV10 structures that the learned potential PET-MAD searched, at 0 K with static nuclei. One-shot HSE06 is HSE06's energy and levels on r²SCAN+rVV10's orbitals, without self-consistency. Each member is in the lowest form that was found to keep its phase and its dopants' depth, and their sites in those needn't be alike. It hasn't been checked against measurements. A search with twice the effort, from another seed, found a lower form, by over 0.05 eV a cell, in 3 of 35 of the dopants' depths that keep their phase. The largest gain was 1.05 eV a cell, or 70% of their mean solution energy. With hydrogen on the faces, the levels depend on which of several nearly tied arrangements is lowest. In 33 of our first 94 watered films with several forms, those within 0.1 eV of each other differed by over 0.5 eV in the vacuum's step, and by up to 1.9 eV, or 30% of an ionisation energy. A doped film often has several nearly tied forms, and which is lowest can change the vacuum's step by 1 eV, or as much as its whole size."}], "members": [{"member": "antipolar orthorhombic (Pbca), (001)", "note": "Its record lists doubts. With the dopants in the second layer, the O vacancy has ended at or partly at the top face, so the values there include its own segregation. With the dopants in the middle, the bonds of a face's layer change by 0.34 Å, though the film passes our mark, so the values that count from it include that rearrangement. Both faces are grooved, as each outer plane has only half of its cations, in ridges. The layers here are equal groups of cations in order of height, so the top one is the ridge and half of the plane under it, and the second has the rest of that plane and half of the next. The middle has that one's other half, so a dopant there can lie as near a face as one in the second layer. Depths count from halfway up the ridge.", "r²SCAN+rVV10": -1.34, "r²SCAN": -1.35, "PBEsol": -1.26, "LDA": -1.27}, {"member": "monoclinic (P2₁/c), (-111)", "note": "Its record lists doubts. With the dopants in the second layer, the O vacancy has ended at or partly at the top face, so the values there include its own segregation.", "r²SCAN+rVV10": -1.14, "r²SCAN": -1.14, "PBEsol": -1.09, "LDA": -1.1}, {"member": "monoclinic (P2₁/c), (001)", "note": "Its record lists doubts. With the dopants in the second layer, the O vacancy has ended at or partly at the top face, so the values there include its own segregation. "}, {"member": "monoclinic (P2₁/c), (111)", "r²SCAN+rVV10": -0.31, "r²SCAN": -0.31, "PBEsol": -0.31, "LDA": -0.32}, {"member": "polar orthorhombic (Pca2₁), (001), with 2 × (OH⁻ added on the polarisation's positive face and H⁺ added on its negative one)", "note": "Its record lists doubts. With the dopants in the middle, the bonds of a face's layer change by 0.49 Å, though the film passes our mark, so the values that count from it include that rearrangement. Its top is the polarisation's negative face.", "r²SCAN+rVV10": 0.1, "r²SCAN": 0.09, "PBEsol": 0.12, "LDA": 0.14}, {"member": "polar orthorhombic (Pca2₁), (010)", "note": "The film leaves its phase with the dopants in the middle, so no value here counts from that. The undoped film may have such a lower form too, whether or not its own record has found one, so this doesn't show that the dopants cause it.", "r²SCAN+rVV10": -1.79, "r²SCAN": -1.8, "PBEsol": -1.66, "LDA": -1.65}, {"member": "polar orthorhombic (Pca2₁), (100)", "note": "Its record lists doubts. With the dopants in the middle, the bonds of a face's layer change by 0.33 Å, though the film passes our mark, so the values that count from it include that rearrangement.", "r²SCAN+rVV10": -1.19, "r²SCAN": -1.2, "PBEsol": -1.15, "LDA": -1.14}, {"member": "polar orthorhombic (Pca2₁), (111), with 1 × (OH⁻ added on the polarisation's positive face and H⁺ added on its negative one)", "note": "Its record lists doubts. Its top is the polarisation's negative face.", "r²SCAN+rVV10": -1.0, "r²SCAN": -1.0, "PBEsol": -0.94, "LDA": -0.95}, {"member": "tetragonal (P4₂/nmc), (101)", "note": "Its record lists doubts. With the dopants in the middle, the bonds of a face's layer change by 0.36 Å, though the film passes our mark, so the values that count from it include that rearrangement.", "r²SCAN+rVV10": -0.11, "r²SCAN": -0.11, "PBEsol": -0.14, "LDA": -0.16}]}, {"quantity": "the segregation energy from the middle to the bottom layer, in eV for each atom of the first-named dopant", "methods_and_checks": ["Single points, in VASP unless another code is named, on r²SCAN+rVV10 structures that the learned potential PET-MAD searched, at 0 K with static nuclei. One-shot HSE06 is HSE06's energy and levels on r²SCAN+rVV10's orbitals, without self-consistency. Each member is in the lowest form that was found to keep its phase and its dopants' depth, and their sites in those needn't be alike. r²SCAN+rVV10's segregation energies, against 4 estimated from annealed surfaces (Y in ZrO2 and Al2O3, Ca in MgO and Mg in Al2O3): 143% off on average (our mark is 50%), and 3 are too large in size; 4 of 4 have the right sign. This missed our marks. Their trends across dopants, and the solution energies, are unchecked. A search with twice the effort, from another seed, found a lower form, by over 0.05 eV a cell, in 3 of 35 of the dopants' depths that keep their phase. The largest gain was 1.05 eV a cell, or 70% of their mean solution energy."], "members": [{"member": "polar orthorhombic (Pca2₁), (001), with 2 × (OH⁻ added on the polarisation's positive face and H⁺ added on its negative one)", "note": "Its record lists doubts. With the dopants in the middle, the bonds of a face's layer change by 0.49 Å, though the film passes our mark, so the values that count from it include that rearrangement. Its top is the polarisation's negative face.", "r²SCAN+rVV10": -0.228, "r²SCAN": -0.183, "PBEsol": -0.109, "LDA": -0.109, "one-shot HSE06": -0.122}, {"member": "polar orthorhombic (Pca2₁), (111), with 1 × (OH⁻ added on the polarisation's positive face and H⁺ added on its negative one)", "note": "Its record lists doubts. Its top is the polarisation's negative face.", "r²SCAN+rVV10": -1.314, "r²SCAN": -1.261, "PBEsol": -1.158, "LDA": -1.203, "one-shot HSE06": -1.252}], "agreement": {"margin": 0.03, "all methods": {"on_each_member's_sign": {"agree": 2, "disagree": 0}, "on_each_pair's_order": {"agree": 1, "disagree": 0}}, "r²SCAN against r²SCAN+rVV10": {"on_each_member's_sign": {"agree": 2, "disagree": 0}, "on_each_pair's_order": {"agree": 1, "disagree": 0}, "mean_difference": 0.049, "mean_absolute_difference_as_percent_of_the_mean_size": 6.4, "mean_absolute_difference_in_changes_between_members_as_percent_of_their_mean_size": 0.7}, "PBEsol against r²SCAN+rVV10": {"on_each_member's_sign": {"agree": 2, "disagree": 0}, "on_each_pair's_order": {"agree": 1, "disagree": 0}, "mean_difference": 0.138, "mean_absolute_difference_as_percent_of_the_mean_size": 17.8, "mean_absolute_difference_in_changes_between_members_as_percent_of_their_mean_size": 3.4}, "LDA against r²SCAN+rVV10": {"on_each_member's_sign": {"agree": 2, "disagree": 0}, "on_each_pair's_order": {"agree": 1, "disagree": 0}, "mean_difference": 0.115, "mean_absolute_difference_as_percent_of_the_mean_size": 14.9, "mean_absolute_difference_in_changes_between_members_as_percent_of_their_mean_size": 0.7}, "one-shot HSE06 against r²SCAN+rVV10": {"on_each_member's_sign": {"agree": 2, "disagree": 0}, "on_each_pair's_order": {"agree": 1, "disagree": 0}, "mean_difference": 0.084, "mean_absolute_difference_as_percent_of_the_mean_size": 10.9, "mean_absolute_difference_in_changes_between_members_as_percent_of_their_mean_size": 4.1}}}]}